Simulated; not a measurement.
{"formula": "Si", "crystal": "Si", "space_group": "Fd-3m", "property": "how much a point defect lowers the lattice thermal conductivity", "of": {"defect": "F on Si's site", "site": "8a (0.125, 0.125, 0.125)", "charge": -1, "unpaired_electrons": 0, "masses_amu": {"F": 19.0, "Si": 28.1}, "1e20_per_cm3_as_percent_of_the_atoms": 0.2}, "method": {"programs": "VASP 6.6.1, with our own scripts for the relaxations and force constants", "steps": ["The defect's spin and starting structure were taken from a separate search of ours in VASP, among several structures. By that search's energies in r²SCAN, set against HSE06's band edges, this is its stable charge for Fermi levels from 1.01 to 1.14 eV above the valence-band top, in a gap of 1.14 eV.", "The aim was to relax it in r²SCAN in supercells of 64 and 216 sites, and in HSE06 and PBEsol in 64, in a uniform background charge, and to take its force constants from moving the nearby atoms by ±0.02 Å, for its scattering of phonons. The runs have a cutoff of 420 eV and one k-point, away from Γ, but for r²SCAN's relaxation in the small supercell, which has 4 symmetric ones."], "sites_in_the_supercells": {"small": 64, "large": 216}}, "no_result": "Relaxed in r²SCAN, in the small supercell with 4 symmetric k-points, its highest filled level reaches the lowest empty one of that spin. Its vibrations would then mix those levels, which force constants don't describe.", "structure": {"host": {"cell_in_Å": {"r²SCAN": {"a": 5.44}, "HSE06": {"a": 5.432}, "PBEsol": {"a": 5.436}}, "sites_in_r²SCAN": [["Si", "8a", 0.125, 0.125, 0.125]], "origin_choice": 2, "starting_structure": "a measured one from the Crystallography Open Database"}}, "notes": ["VASP prints its BRMIX warning once in a charged cell's first, rough run, since that starts from neutral atoms' density. That one is harmless."], "run_times": ["r²SCAN relaxation in VASP (64 atoms): 939 s on 32 vCPUs (AMD EPYC)."]}